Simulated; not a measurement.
{"formula": "Tl6SI4", "space_group": "P4/mnc", "property": "relaxed structure and ground state", "method": {"name": "r²SCAN", "program": "dft", "spin_orbit_shift_from": {"band gap": "r²SCAN+SOC", "formation energy": "r²SCAN+SOC"}, "in_general": "The crystal is relaxed with density functional theory in a plane-wave PAW code, using r²SCAN, a meta-GGA functional, with spin. DFT starts from a learned potential's guess (PET-MAD or PET-OMat) where that lies near the starting structure, and from the starting structure too where the guess goes far. A few collinear magnetic orders are tried wherever a moment survives, and the relaxation keeps the starting symmetry unless such an order lowers it. All this is at 0 K, for perfectly ordered crystals, without zero-point energy, spin–orbit coupling, a Hubbard U or long-range dispersion forces."}, "caution": "Some of these results are doubtful; see the notes after them.", "values": {"volume_Å3_per_atom": 38.8, "density_g_per_cm3": 6.87, "formation_energy_eV_per_atom": -0.685, "cohesive_energy_eV_per_atom": 2.55, "band_gap_eV": 1.98, "least_direct_gap_eV": 1.98, "formation_energy_with_spin_orbit_eV_per_atom": -0.603, "band_gap_with_spin_orbit_eV": 1.74, "magnetic_order": "none"}, "structure": {"cell": {"a": 9.33, "c": 9.807}, "sites": [["Tl", "4e", 0, 0, 0.2954], ["Tl", "8h", 0.101, 0.3055, 0], ["S", "2a", 0, 0, 0], ["I", "8g", 0.1666, 0.6666, 0.25]], "relaxed_in": "r²SCAN", "starting_structure": "a measured one from the Crystallography Open Database", "before_relaxation": {"space_group": "P4/mnc", "cell": {"a": 9.176, "c": 9.588}, "sites": [["Tl", "4e", 0, 0, 0.2984], ["Tl", "8h", 0.1076, 0.3101, 0], ["S", "2a", 0, 0, 0], ["I", "8g", 0.1623, 0.6623, 0.25]]}}, "measured": ["Measured at an unlisted temperature: a = 9.176 Å and c = 9.588 Å (Nguyen et al., Chemistry of Materials, 2013; COD 4001792). The relaxed volume is 5.8% larger. In the measured cell, the relaxed fractional coordinates put every atom within 0.08 Å of its measured place."], "notes_on_the_results": {"notes": ["Relaxed Tl₆SI₄: space group P4/mnc, 22 atoms in the primitive cell, 38.80 Å³ per atom, 6.87 g/cm³", "Neighbours: Tl1 has 1 S at 2.90 Å and 4 I at 3.51 Å. Tl2 has 1 S at 3.00 Å and 4 I (2 at 3.51 and 2 at 3.52 Å) [2 more I at 4.21 Å]. S has 6 Tl (2 at 2.90 and 4 at 3.00 Å). I has 6 Tl (4 at 3.51 and 2 at 3.52 Å).", "Formation energy: −0.685 eV per atom, from hcp Tl (space group P6_3/mmc), orthorhombic S₈ (space group Fddd) and solid I₂ (space group Cmce).", "Magnetism: no moments survive from a start with parallel spins.", "Band gap (r²SCAN): 1.98 eV, direct, at Γ.", "Band gap in r²SCAN, with spin–orbit coupling: 1.74 eV, against 1.98 eV without it. The edges weren't searched for, so the gap with it may be narrower. With it the gap is direct, or nearly so.", "In r²SCAN the coupling raises the formation energy by 0.082 eV per atom, to −0.603."], "on_the_method": {"caveats": ["The edges weren't searched for, so the gap with spin–orbit coupling may be narrower. With it the gap is direct, or nearly so."]}}, "run_times": {"this_calculation": ["r²SCAN single point, 2 runs (22 atoms): 8 s (8 k-points) and 27 s (3×3×3 k-mesh, spin-polarised) on 4 vCPUs (AMD EPYC).", "r²SCAN relaxation, 2 runs (22 atoms): 20 s (54 k-points, 2 steps) and 21 s (3×3×3 k-mesh, 5 steps) on 16 vCPUs (Intel Xeon).", "r²SCAN single point with band energies (22 atoms, 3×3×3 k-mesh, bands at 52 k-points): 37 s on 16 vCPUs (Intel Xeon).", "r²SCAN single point with band energies (22 atoms, 3×3×3 k-mesh, bands at 5 k-points): 14 s on 4 vCPUs (AMD EPYC).", "r²SCAN+SOC single point with band energies (22 atoms, 8 k-points, bands at 10 k-points): 25 s on 16 vCPUs (Intel Xeon).", "Together these used 31 vCPU-minutes."]}}